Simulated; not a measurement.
{"formula": "Ti4Ni2In5", "space_group": "P2/m", "property": "relaxed structure and formation energy", "method": {"name": "r²SCAN", "program": "dft", "known_error": "On magnetic metals in our tests, it missed measured formation enthalpies by 0.08 eV per atom and volumes by 2% on average. Its competing phases and elements may have used any of our builds. Put on one zero, their energies agreed within 0.13 meV per atom in nine of ten, but about one magnetic run in fifty ended in another state."}, "notes": ["A learned potential took the relaxation's first steps, and DFT finished it. No distortion of lower symmetry was looked for, except any that an order of spins or orbitals brings, so the crystal may be unstable against one.", "The hull is built from a list of measured and predicted phases of these elements, in the same method. Most of those were relaxed by a learned potential and then loosely by DFT, which in a few left the potential's cell as it was.", "In our tests the cohesive energies of 22 transition metals missed by 0.4 eV per atom on average, and a compound carries its elements' errors in proportion.", "The states at the Fermi level are averaged over about 0.1 eV.", "A label such as Ti1 counts that element's sites, in the structure's order.", "The formation energy is relative to ω-Ti (lower in r²SCAN than its usual form), ferromagnetic fcc Ni and tetragonal In.", "Our list of phases has no other structure of this formula, so none was compared.", "r²SCAN can give a metal moments that are too large, or that the real one lacks, and can choose the wrong order."], "caution": "Some of these results are doubtful; see the notes after them.", "structure": {"cell": {"a": 7.276, "b": 3.08, "c": 8.872, "beta": 94.72}, "sites": [["Ti", "2m", 0.302, 0, 0.562], ["Ti", "2m", 0.307, 0, 0.1557], ["Ni", "2n", 0.4251, 0.5, 0.372], ["In", "1b", 0, 0.5, 0], ["In", "2n", 0.0397, 0.5, 0.3361], ["In", "2n", 0.3504, 0.5, 0.8583]], "relaxed_in": "r²SCAN", "before_relaxation": {"source": "a calculated one, made by putting other elements into a structure from the Materials Project or the Crystallography Open Database and relaxing it with the learned potential PET-OMat", "space_group": "P2/m", "cell": {"a": 7.349, "b": 3.104, "c": 8.883, "beta": 95.32}, "sites": [["Ti", "2m", 0.3014, 0, 0.5665], ["Ti", "2m", 0.3035, 0, 0.1606], ["Ni", "2n", 0.4218, 0.5, 0.3713], ["In", "1b", 0, 0.5, 0], ["In", "2n", 0.0368, 0.5, 0.3377], ["In", "2n", 0.3534, 0.5, 0.8619]]}}, "values": {"formation_energy_eV_per_atom": -0.321, "energy_above_hull_meV_per_atom": 19, "cohesive_energy_eV_per_atom": 3.96, "band_gap_eV": 0.0, "states_at_fermi_level_per_eV_per_atom": 0.37, "unenhanced_sommerfeld_coefficient_mJ_per_K2_per_mol_of_atoms": 0.88, "density_g_per_cm3": 7.4, "volume_Å3_per_atom": 18.02, "magnetic_order": "ferrimagnetic", "kind_of_order_is_decided_in_this_method": true, "net_moment_μB_per_formula_unit": 0.52, "dimensions_of_bonding": 3, "is_polar": false, "nearest_neighbours_Å": {"Ni–Ni": 2.44, "Ti–Ni": 2.5, "Ni–In": 2.72, "In–In": 2.93}, "neighbours": {"Ti1": "4 Ni (2 at 2.50 and 2 at 2.54 Å), 6 In (2 at 3.04, 2 at 3.07 and 2 at 3.12 Å) and 3 Ti (2 at 3.08 and 1 at 3.17 Å)", "Ti2": "2 Ni at 2.55 Å (74° apart), 8 In at 2.94 to 3.09 Å and 2 Ti at 3.08 Å", "Ni": "1 Ni at 2.44 Å, 6 Ti (2 at 2.50, 2 at 2.54 and 2 at 2.55 Å) and 2 In at 2.72 and 2.80 Å", "In1": "6 In (2 at 2.93, 2 at 2.97 and 2 at 3.08 Å) and 4 Ti at 2.96 Å", "In2": "1 Ni at 2.80 Å, 5 In at 2.97 to 3.20 Å and 6 Ti (2 at 3.04, 2 at 3.07 and 2 at 3.12 Å)", "In3": "1 Ni at 2.72 Å, 5 In at 2.93 to 3.20 Å and 6 Ti (2 at 2.94, 2 at 3.04 and 2 at 3.09 Å)"}, "lowest_mixture_of_other_formulas": [{"formula": "Ti2Ni2In", "space_group": "P4_2/mnm", "share_of_atoms": 0.455, "formation_energy_eV_per_atom": -0.444, "structure_is_from": "the Materials Project"}, {"formula": "Ti2In5", "space_group": "P4/mbm", "share_of_atoms": 0.424, "formation_energy_eV_per_atom": -0.251, "structure_is_from": "the Materials Project"}, {"formula": "TiIn", "space_group": "P4/mmm", "share_of_atoms": 0.121, "formation_energy_eV_per_atom": -0.263, "structure_is_from": "the Materials Project"}], "energy_above_that_mixture_meV_per_atom": 19}, "notes_on_the_results": {"notes": ["The relaxed crystal is itself among the listed phases, one from OQMD.", "In its magnetic order, a distortion shifts atoms by up to 0.02 Å, which is averaged out in the structure that is given."]}, "run_times": {"relaxation_and_ground_state": ["The learned potential PET-OMat, first guess at the structure, which DFT may not use (11 atoms): 11 s on 4 vCPUs (AMD EPYC).", "r²SCAN single point, 2 runs (11 atoms): 19 s (240 k-points, light settings) and 24 s (48 k-points, spin-polarised) on 4 vCPUs (AMD EPYC).", "r²SCAN single point, 27 runs (spin-polarised): from 14 s (11 atoms, 264 k-points, light settings) to 51 s (22 atoms, 128 k-points, light settings) on 16 vCPUs (AMD EPYC), summing to 12 min.", "r²SCAN relaxation, 3 runs (spin-polarised): from 35 s (11 atoms, 180 k-points, 5 steps) to 2.5 min (11 atoms, 440 k-points, 7 steps) on 16 vCPUs (AMD EPYC), summing to 4.2 min.", "r²SCAN single point, 14 runs (22 atoms, spin-polarised, light settings): from 4.5 min (135 k-points) to 11 min (140 k-points) on 16 vCPUs (AMD EPYC), summing to 96 min.", "r²SCAN single point with band energies (11 atoms, 440 k-points, bands at 312 k-points, spin-polarised): 64 s on 16 vCPUs (AMD EPYC).", "Together these used 30 vCPU-hours."]}}